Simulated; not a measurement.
{"material": "amorphous LaScO₃ on 4H-SiC", "family": "amorphous insulators on GaN and silicon carbide", "design": {"channel": "4H-SiC", "host": "La", "guest": "Sc", "share": 0.5, "nitrogen": 0}, "what": "one periodic stack of amorphous LaScO₃ and 4H-SiC(0001), with two interfaces", "formula": "La18Sc18C120H24O66Si120", "method": "Quenched from the melt with the learned potential PET-MAD, and partly relaxed in r²SCAN with the channel's inner planes held. The barriers use this stack's line-up, HSE06 edges for the channel, and dielectric-dependent PBE0 edges for the vibrating glass. The channel is two mirrored halves, whose backs are capped with hydrogen and face each other across a gap.", "check_against_measurements": {"summary": "Barriers for holes were compared with 18 photoemission values from three groups, mostly of simple oxides on GaN. A change of insulator within one group's values was 0.63 eV off, against 1.03 eV for predicting no change, but among the metal oxides alone it was hardly better than predicting no change. Barriers for electrons failed the same check (1.6 eV off, no better than no change), and oxynitrides, the interface's own dipole and the other properties are unchecked.", "properties": {"barrier for holes": {"bar": "missed, with an error in a change of 0.63 eV, where 0.5 was allowed and predicting no change gives 1.03", "least_change_taken_as_resolved": "0.65 eV"}}, "failed": {"barrier for electrons": "an error in a change of 1.63 eV, against a bar of 0.50 and 1.60 for predicting no change"}}, "known_limit": "Against 12 measured cases on GaN and SiC, ten of this method's conduction edges were within about 0.8 eV, as often high as low. MgO's was about 3 eV too low, and that of an oxide of Al and Ti 1.5 eV too high. So a change in the barrier for electrons between insulators was no better than predicting none.", "caveats": ["By our own rule, a cell is partly crystallised if its cations' strongest Bragg peak is over half a perfect crystal's. Glassy ones have 0.15 to 0.4 of it, and some lie between.", "The hybrid's gaps of these glasses can miss those of real films by about 2 eV either way. Silica's is 9.9 eV against a measured 8.9 (Afanas'ev and Stesmans, 2000), and MgO's barriers on GaN are 2.3 eV for holes and 0.1 for electrons, against a measured 1.2 and 2.8 (Supardan and colleagues, 2019)."], "quench_ps": 13.8, "partly_crystallised": false, "strongest_bragg_peak_of_the_cations": 0.342, "barriers_ev": {"electrons": -0.094, "holes": 2.411}, "r2scan_gap_at_one_k_point_ev": 2.199, "largest_force_left_ev_angstrom": 0.108, "structure_from_learned_potential": {"lattice_angstrom": [[9.228, 5.328, 0.0], [-9.228, 5.328, 0.0], [0.0, 0.0, 44.879]], "sites_fractional": [["Si", 0.0064, 0.5088, 0.61], ["Si", 0.165, 0.8375, 0.6107], ["Si", 0.9962, 0.0016, 0.6101], ["Si", 0.1619, 0.3338, 0.611], ["Si", 0.335, 0.6731, 0.611], ["Si", 0.3315, 0.1713, 0.6109], ["Si", 0.4948, 0.501, 0.6095], ["Si", 0.6677, 0.8335, 0.6105], ["Si", 0.5005, 0.0039, 0.6118], ["Si", 0.6651, 0.3349, 0.6093], ["Si", 0.8341, 0.6686, 0.6107], ["Si", 0.8319, 0.1705, 0.6108], ["C", 0.1702, 0.6739, 0.5961], ["C", 0.3336, 0.0038, 0.5977], ["C", 0.1645, 0.1682, 0.5968], ["C", 0.3289, 0.5027, 0.5968], ["C", 0.5021, 0.8376, 0.5972], ["C", 0.4983, 0.3355, 0.5961], ["C", 0.6662, 0.6669, 0.5966], ["C", 0.8311, 0.0027, 0.5966], ["C", 0.6651, 0.1678, 0.5964], ["C", 0.8348, 0.5025, 0.5969], ["C", 0.9986, 0.8355, 0.5964], ["C", 0.9984, 0.337, 0.5968], ["Si", 0.1675, 0.6679, 0.5544], ["Si", 0.3335, 0.0006, 0.555], ["Si", 0.1664, 0.1669, 0.5547], ["Si", 0.3321, 0.5005, 0.5547], ["Si", 0.5004, 0.8343, 0.5548], ["Si", 0.4995, 0.3335, 0.5543], ["Si", 0.6667, 0.6667, 0.5545], ["Si", 0.8327, 0.0005, 0.5546], ["Si", 0.6662, 0.1663, 0.5545], ["Si", 0.8337, 0.5005, 0.5546], ["Si", 0.9998, 0.8336, 0.5545], ["Si", 0.9997, 0.3339, 0.5547], ["C", 0.1667, 0.5, 0.5406], ["C", 0.3333, 0.8333, 0.5406], ["C", 0.1667, 1.0, 0.5406], ["C", 0.3333, 0.3333, 0.5406], ["C", 0.5, 0.6667, 0.5406], ["C", 0.5, 0.1667, 0.5406], ["C", 0.6667, 0.5, 0.5406], ["C", 0.8333, 0.8333, 0.5406], ["C", 0.6667, 1.0, 0.5406], ["C", 0.8333, 0.3333, 0.5406], ["C", 0.0, 0.6667, 0.5406], ["C", 0.0, 0.1667, 0.5406], ["Si", 0.1667, 0.5, 0.4984], ["Si", 0.3333, 0.8333, 0.4984], ["Si", 0.1667, 1.0, 0.4984], ["Si", 0.3333, 0.3333, 0.4984], ["Si", 0.5, 0.6667, 0.4984], ["Si", 0.5, 0.1667, 0.4984], ["Si", 0.6667, 0.5, 0.4984], ["Si", 0.8333, 0.8333, 0.4984], ["Si", 0.6667, 1.0, 0.4984], ["Si", 0.8333, 0.3333, 0.4984], ["Si", 0.0, 0.6667, 0.4984], ["Si", 0.0, 0.1667, 0.4984], ["C", 0.1667, 0.6667, 0.4844], ["C", 0.3333, 0.0, 0.4844], ["C", 0.1667, 0.1667, 0.4844], ["C", 0.3333, 0.5, 0.4844], ["C", 0.5, 0.8333, 0.4844], ["C", 0.5, 0.3333, 0.4844], ["C", 0.6667, 0.6667, 0.4844], ["C", 0.8333, 0.0, 0.4844], ["C", 0.6667, 0.1667, 0.4844], ["C", 0.8333, 0.5, 0.4844], ["C", 0.0, 0.8333, 0.4844], ["C", 0.0, 0.3333, 0.4844], ["Si", 0.1667, 0.6667, 0.4423], ["Si", 0.3333, 0.0, 0.4423], ["Si", 0.1667, 0.1667, 0.4423], ["Si", 0.3333, 0.5, 0.4423], ["Si", 0.5, 0.8333, 0.4423], ["Si", 0.5, 0.3333, 0.4423], ["Si", 0.6667, 0.6667, 0.4423], ["Si", 0.8333, 0.0, 0.4423], ["Si", 0.6667, 0.1667, 0.4423], ["Si", 0.8333, 0.5, 0.4423], ["Si", 0.0, 0.8333, 0.4423], ["Si", 0.0, 0.3333, 0.4423], ["C", 1.0, 0.5, 0.4284], ["C", 0.1667, 0.8333, 0.4284], ["C", 0.0, 0.0, 0.4284], ["C", 0.1667, 0.3333, 0.4284], ["C", 0.3333, 0.6667, 0.4284], ["C", 0.3333, 0.1667, 0.4284], ["C", 0.5, 0.5, 0.4284], ["C", 0.6667, 0.8333, 0.4284], ["C", 0.5, 1.0, 0.4284], ["C", 0.6667, 0.3333, 0.4284], ["C", 0.8333, 0.6667, 0.4284], ["C", 0.8333, 0.1667, 0.4284], ["Si", 1.0, 0.5, 0.3862], ["Si", 0.1667, 0.8333, 0.3862], ["Si", 0.0, 0.0, 0.3862], ["Si", 0.1667, 0.3333, 0.3862], ["Si", 0.3333, 0.6667, 0.3862], ["Si", 0.3333, 0.1667, 0.3862], ["Si", 0.5, 0.5, 0.3862], ["Si", 0.6667, 0.8333, 0.3862], ["Si", 0.5, 1.0, 0.3862], ["Si", 0.6667, 0.3333, 0.3862], ["Si", 0.8333, 0.6667, 0.3862], ["Si", 0.8333, 0.1667, 0.3862], ["C", 0.1667, 0.6667, 0.3722], ["C", 0.3333, 0.0, 0.3722], ["C", 0.1667, 0.1667, 0.3722], ["C", 0.3333, 0.5, 0.3722], ["C", 0.5, 0.8333, 0.3722], ["C", 0.5, 0.3333, 0.3722], ["C", 0.6667, 0.6667, 0.3722], ["C", 0.8333, 0.0, 0.3722], ["C", 0.6667, 0.1667, 0.3722], ["C", 0.8333, 0.5, 0.3722], ["C", 0.0, 0.8333, 0.3722], ["C", 0.0, 0.3333, 0.3722], ["H", 0.1667, 0.6667, 0.3483], ["H", 0.3333, 0.0, 0.3483], ["H", 0.1667, 0.1667, 0.3483], ["H", 0.3333, 0.5, 0.3483], ["H", 0.5, 0.8333, 0.3483], ["H", 0.5, 0.3333, 0.3483], ["H", 0.6667, 0.6667, 0.3483], ["H", 0.8333, 0.0, 0.3483], ["H", 0.6667, 0.1667, 0.3483], ["H", 0.8333, 0.5, 0.3483], ["H", 0.0, 0.8333, 0.3483], ["H", 0.0, 0.3333, 0.3483], ["Si", 0.9984, 0.4998, 0.998], ["Si", 0.173, 0.8354, 0.0006], ["Si", 0.9982, 0.9941, 0.0002], ["Si", 0.1676, 0.3348, 0.9976], ["Si", 0.3342, 0.6662, 0.9984], ["Si", 0.3318, 0.1639, 0.9992], ["Si", 0.4989, 0.4997, 0.0002], ["Si", 0.669, 0.8289, 0.0019], ["Si", 0.5022, 0.0003, 0.001], ["Si", 0.6655, 0.3325, 0.0007], ["Si", 0.8342, 0.6638, 0.0018], ["Si", 0.8332, 0.1646, 0.9981], ["C", 0.167, 0.6651, 0.013], ["C", 0.3362, 0.002, 0.0145], ["C", 0.166, 0.1661, 0.0126], ["C", 0.3327, 0.4995, 0.0133], ["C", 0.5008, 0.8319, 0.0137], ["C", 0.4972, 0.3317, 0.0135], ["C", 0.6662, 0.6622, 0.0151], ["C", 0.8339, 0.9996, 0.0139], ["C", 0.6689, 0.1667, 0.0139], ["C", 0.8336, 0.4973, 0.0144], ["C", 0.0027, 0.8311, 0.0145], ["C", 0.0001, 0.3328, 0.012], ["Si", 0.1665, 0.6659, 0.0556], ["Si", 0.3338, 0.0007, 0.0564], ["Si", 0.1667, 0.167, 0.0554], ["Si", 0.3328, 0.4998, 0.0557], ["Si", 0.4996, 0.8328, 0.056], ["Si", 0.4991, 0.333, 0.056], ["Si", 0.6662, 0.6655, 0.0567], ["Si", 0.8337, 0.0006, 0.056], ["Si", 0.6676, 0.1668, 0.056], ["Si", 0.8338, 0.4994, 0.0562], ["Si", 0.0007, 0.833, 0.0563], ["Si", 0.0, 0.3333, 0.0551], ["C", 0.1667, 0.5, 0.07], ["C", 0.3333, 0.8333, 0.07], ["C", 0.1667, 1.0, 0.07], ["C", 0.3333, 0.3333, 0.07], ["C", 0.5, 0.6667, 0.07], ["C", 0.5, 0.1667, 0.07], ["C", 0.6667, 0.5, 0.07], ["C", 0.8333, 0.8333, 0.07], ["C", 0.6667, 1.0, 0.07], ["C", 0.8333, 0.3333, 0.07], ["C", 0.0, 0.6667, 0.07], ["C", 0.0, 0.1667, 0.07], ["Si", 0.1667, 0.5, 0.1122], ["Si", 0.3333, 0.8333, 0.1122], ["Si", 0.1667, 1.0, 0.1122], ["Si", 0.3333, 0.3333, 0.1122], ["Si", 0.5, 0.6667, 0.1122], ["Si", 0.5, 0.1667, 0.1122], ["Si", 0.6667, 0.5, 0.1122], ["Si", 0.8333, 0.8333, 0.1122], ["Si", 0.6667, 1.0, 0.1122], ["Si", 0.8333, 0.3333, 0.1122], ["Si", 0.0, 0.6667, 0.1122], ["Si", 0.0, 0.1667, 0.1122], ["C", 0.1667, 0.6667, 0.1263], ["C", 0.3333, 0.0, 0.1263], ["C", 0.1667, 0.1667, 0.1263], ["C", 0.3333, 0.5, 0.1263], ["C", 0.5, 0.8333, 0.1263], ["C", 0.5, 0.3333, 0.1263], ["C", 0.6667, 0.6667, 0.1263], ["C", 0.8333, 0.0, 0.1263], ["C", 0.6667, 0.1667, 0.1263], ["C", 0.8333, 0.5, 0.1263], ["C", 0.0, 0.8333, 0.1263], ["C", 0.0, 0.3333, 0.1263], ["Si", 0.1667, 0.6667, 0.1683], ["Si", 0.3333, 0.0, 0.1683], ["Si", 0.1667, 0.1667, 0.1683], ["Si", 0.3333, 0.5, 0.1683], ["Si", 0.5, 0.8333, 0.1683], ["Si", 0.5, 0.3333, 0.1683], ["Si", 0.6667, 0.6667, 0.1683], ["Si", 0.8333, 0.0, 0.1683], ["Si", 0.6667, 0.1667, 0.1683], ["Si", 0.8333, 0.5, 0.1683], ["Si", 0.0, 0.8333, 0.1683], ["Si", 0.0, 0.3333, 0.1683], ["C", 1.0, 0.5, 0.1822], ["C", 0.1667, 0.8333, 0.1822], ["C", 0.0, 0.0, 0.1822], ["C", 0.1667, 0.3333, 0.1822], ["C", 0.3333, 0.6667, 0.1822], ["C", 0.3333, 0.1667, 0.1822], ["C", 0.5, 0.5, 0.1822], ["C", 0.6667, 0.8333, 0.1822], ["C", 0.5, 1.0, 0.1822], ["C", 0.6667, 0.3333, 0.1822], ["C", 0.8333, 0.6667, 0.1822], ["C", 0.8333, 0.1667, 0.1822], ["Si", 1.0, 0.5, 0.2244], ["Si", 0.1667, 0.8333, 0.2244], ["Si", 0.0, 0.0, 0.2244], ["Si", 0.1667, 0.3333, 0.2244], ["Si", 0.3333, 0.6667, 0.2244], ["Si", 0.3333, 0.1667, 0.2244], ["Si", 0.5, 0.5, 0.2244], ["Si", 0.6667, 0.8333, 0.2244], ["Si", 0.5, 1.0, 0.2244], ["Si", 0.6667, 0.3333, 0.2244], ["Si", 0.8333, 0.6667, 0.2244], ["Si", 0.8333, 0.1667, 0.2244], ["C", 0.1667, 0.6667, 0.2385], ["C", 0.3333, 0.0, 0.2385], ["C", 0.1667, 0.1667, 0.2385], ["C", 0.3333, 0.5, 0.2385], ["C", 0.5, 0.8333, 0.2385], ["C", 0.5, 0.3333, 0.2385], ["C", 0.6667, 0.6667, 0.2385], ["C", 0.8333, 0.0, 0.2385], ["C", 0.6667, 0.1667, 0.2385], ["C", 0.8333, 0.5, 0.2385], ["C", 0.0, 0.8333, 0.2385], ["C", 0.0, 0.3333, 0.2385], ["H", 0.1667, 0.6667, 0.2623], ["H", 0.3333, 0.0, 0.2623], ["H", 0.1667, 0.1667, 0.2623], ["H", 0.3333, 0.5, 0.2623], ["H", 0.5, 0.8333, 0.2623], ["H", 0.5, 0.3333, 0.2623], ["H", 0.6667, 0.6667, 0.2623], ["H", 0.8333, 0.0, 0.2623], ["H", 0.6667, 0.1667, 0.2623], ["H", 0.8333, 0.5, 0.2623], ["H", 0.0, 0.8333, 0.2623], ["H", 0.0, 0.3333, 0.2623], ["O", 0.8219, 0.7462, 0.7027], ["O", 0.434, 0.9049, 0.9021], ["La", 0.0813, 0.0939, 0.7509], ["La", 0.5195, 0.0942, 0.8667], ["O", 0.507, 0.6557, 0.7009], ["La", 0.4474, 0.7373, 0.8676], ["O", 0.4991, 0.5029, 0.9626], ["O", 0.7078, 0.8157, 0.846], ["O", 0.1866, 0.9563, 0.9067], ["O", 0.67, 0.4913, 0.9142], ["O", 0.1355, 0.3644, 0.8243], ["Sc", 0.2573, 0.4682, 0.7899], ["O", 0.8608, 0.8968, 0.761], ["O", 0.8344, 0.176, 0.6473], ["Sc", 0.8979, 0.0818, 0.6788], ["O", 0.8242, 0.1589, 0.9611], ["O", 0.6664, 0.822, 0.6473], ["O", 0.3373, 0.1833, 0.6476], ["O", 0.8367, 0.6715, 0.6475], ["O", 0.519, 0.7562, 0.7595], ["Sc", 0.0036, 0.8583, 0.676], ["La", 0.6363, 0.9457, 0.9316], ["O", 0.8416, 0.2996, 0.8372], ["La", 0.0435, 0.5193, 0.8501], ["La", 0.2769, 0.3427, 0.8627], ["O", 0.6395, 0.2025, 0.7047], ["O", 0.54, 0.4907, 0.8415], ["O", 0.332, 0.3383, 0.9126], ["La", 0.8498, 0.0728, 0.8507], ["O", 0.0478, 0.0526, 0.7016], ["Sc", 0.3334, 0.5225, 0.9326], ["O", 0.332, 0.1579, 0.9616], ["O", 0.4828, 0.4998, 0.6455], ["O", 0.5025, 0.0003, 0.9644], ["O", 0.6608, 0.3256, 0.6456], ["Sc", 0.3197, 0.9684, 0.7283], ["Sc", 0.7056, 0.1039, 0.7322], ["O", 0.7057, 0.9533, 0.704], ["O", 0.1857, 0.9322, 0.7623], ["O", 0.3373, 0.6632, 0.962], ["Sc", 0.4974, 0.1873, 0.6732], ["O", 0.6106, 0.0223, 0.8212], ["La", 0.3879, 0.8571, 0.7937], ["La", 0.8073, 0.3332, 0.9272], ["O", 0.9359, 0.5258, 0.8928], ["O", 0.8498, 0.2196, 0.7657], ["La", 0.3024, 0.3423, 0.6829], ["Sc", 0.3564, 0.9973, 0.9347], ["La", 0.0145, 0.7153, 0.9307], ["Sc", 0.5272, 0.8465, 0.6739], ["Sc", 0.6919, 0.7806, 0.7319], ["O", 0.1742, 0.3436, 0.7504], ["Sc", 0.6525, 0.6161, 0.6733], ["Sc", 0.4981, 0.335, 0.936], ["La", 0.7596, 0.6203, 0.8695], ["O", 0.2449, 0.5283, 0.8863], ["Sc", 0.3468, 0.6527, 0.729], ["O", 0.5098, 0.0397, 0.7551], ["La", 0.8522, 0.3858, 0.6801], ["O", 0.1586, 0.5316, 0.7045], ["O", 0.028, 0.5313, 0.6463], ["O", 0.9715, 0.698, 0.8396], ["O", 0.8554, 0.7874, 0.9073], ["O", 0.3935, 0.654, 0.8164], ["O", 0.1538, 0.835, 0.6474], ["O", 0.1538, 0.3234, 0.6472], ["O", 0.9929, 0.9785, 0.9642], ["O", 0.8711, 0.4722, 0.7323], ["La", 0.592, 0.3637, 0.7412], ["O", 0.9859, 0.5029, 0.9613], ["O", 0.3719, 0.8248, 0.7048], ["O", 0.7445, 0.1082, 0.8904], ["O", 0.3528, 0.1629, 0.8418], ["O", 0.6766, 0.8152, 0.9658], ["O", 0.8327, 0.6616, 0.9654], ["O", 0.4163, 0.4156, 0.7842], ["O", 0.1762, 0.3427, 0.9607], ["O", 0.657, 0.3327, 0.9645], ["O", 0.5196, 0.1841, 0.913], ["O", 0.5034, 0.0086, 0.6492], ["La", 0.6197, 0.683, 0.8], ["Sc", 0.0235, 0.4009, 0.7401], ["O", 0.5678, 0.4181, 0.6926], ["O", 0.3574, 0.1539, 0.7113], ["O", 0.3438, 0.6955, 0.6478], ["Sc", 0.1861, 0.694, 0.6755], ["La", 0.1063, 0.1271, 0.9281], ["La", 0.1389, 0.9321, 0.8559], ["O", 0.6364, 0.3273, 0.7928], ["O", 0.1094, 0.7958, 0.7055], ["O", 0.0687, 0.1141, 0.8715], ["O", 0.6948, 0.6073, 0.7555], ["La", 0.9524, 0.7089, 0.7476], ["O", 0.5308, 0.6828, 0.9117], ["O", 0.3158, 0.8649, 0.8437], ["O", 0.1949, 0.8498, 0.9642], ["Sc", 0.7321, 0.2148, 0.8003], ["Sc", 0.6877, 0.669, 0.9372], ["Sc", 0.4786, 0.3261, 0.8141], ["O", 0.9172, 0.2371, 0.7081], ["O", 0.982, 0.995, 0.6464], ["O", 0.1974, 0.6016, 0.7655]]}, "structure_after_r2scan": {"lattice_angstrom": [[9.228, 5.328, 0.0], [-9.228, 5.328, 0.0], [0.0, 0.0, 44.879]], "sites_fractional": [["Si", 0.006, 0.5073, 0.61], ["Si", 0.1652, 0.8362, 0.6107], ["Si", 0.9972, 0.0007, 0.61], ["Si", 0.1627, 0.3331, 0.611], ["Si", 0.335, 0.6714, 0.6109], ["Si", 0.3321, 0.1703, 0.6109], ["Si", 0.4951, 0.5, 0.6094], ["Si", 0.6685, 0.833, 0.6107], ["Si", 0.5005, 0.0026, 0.6119], ["Si", 0.6654, 0.3338, 0.6096], ["Si", 0.834, 0.6675, 0.6106], ["Si", 0.8325, 0.169, 0.6107], ["C", 0.1701, 0.6725, 0.5962], ["C", 0.3337, 0.0027, 0.5978], ["C", 0.1652, 0.1675, 0.5969], ["C", 0.3294, 0.5017, 0.5968], ["C", 0.5024, 0.8366, 0.5974], ["C", 0.499, 0.3349, 0.5963], ["C", 0.6662, 0.6663, 0.5967], ["C", 0.8319, 0.0018, 0.5966], ["C", 0.6654, 0.167, 0.5967], ["C", 0.8345, 0.5013, 0.597], ["C", 0.999, 0.8347, 0.5965], ["C", 0.9988, 0.336, 0.5968], ["Si", 0.1676, 0.6677, 0.5544], ["Si", 0.3335, 0.0004, 0.555], ["Si", 0.1665, 0.1667, 0.5547], ["Si", 0.3321, 0.5002, 0.5546], ["Si", 0.5005, 0.8342, 0.5549], ["Si", 0.4996, 0.3333, 0.5544], ["Si", 0.6667, 0.6666, 0.5546], ["Si", 0.8328, 0.0002, 0.5546], ["Si", 0.6662, 0.1661, 0.5546], ["Si", 0.8335, 0.5001, 0.5546], ["Si", 0.9998, 0.8334, 0.5545], ["Si", 0.9997, 0.3337, 0.5547], ["C", 0.1667, 0.5, 0.5406], ["C", 0.3333, 0.8333, 0.5406], ["C", 0.1667, 1.0, 0.5406], ["C", 0.3333, 0.3333, 0.5406], ["C", 0.5, 0.6667, 0.5406], ["C", 0.5, 0.1667, 0.5406], ["C", 0.6667, 0.5, 0.5406], ["C", 0.8333, 0.8333, 0.5406], ["C", 0.6667, 1.0, 0.5406], ["C", 0.8333, 0.3333, 0.5406], ["C", 0.0, 0.6667, 0.5406], ["C", 0.0, 0.1667, 0.5406], ["Si", 0.1667, 0.5, 0.4984], ["Si", 0.3333, 0.8333, 0.4984], ["Si", 0.1667, 1.0, 0.4984], ["Si", 0.3333, 0.3333, 0.4984], ["Si", 0.5, 0.6667, 0.4984], ["Si", 0.5, 0.1667, 0.4984], ["Si", 0.6667, 0.5, 0.4984], ["Si", 0.8333, 0.8333, 0.4984], ["Si", 0.6667, 1.0, 0.4984], ["Si", 0.8333, 0.3333, 0.4984], ["Si", 0.0, 0.6667, 0.4984], ["Si", 0.0, 0.1667, 0.4984], ["C", 0.1667, 0.6667, 0.4844], ["C", 0.3333, 0.0, 0.4844], ["C", 0.1667, 0.1667, 0.4844], ["C", 0.3333, 0.5, 0.4844], ["C", 0.5, 0.8333, 0.4844], ["C", 0.5, 0.3333, 0.4844], ["C", 0.6667, 0.6667, 0.4844], ["C", 0.8333, 0.0, 0.4844], ["C", 0.6667, 0.1667, 0.4844], ["C", 0.8333, 0.5, 0.4844], ["C", 0.0, 0.8333, 0.4844], ["C", 0.0, 0.3333, 0.4844], ["Si", 0.1667, 0.6667, 0.4423], ["Si", 0.3333, 0.0, 0.4423], ["Si", 0.1667, 0.1667, 0.4423], ["Si", 0.3333, 0.5, 0.4423], ["Si", 0.5, 0.8333, 0.4423], ["Si", 0.5, 0.3333, 0.4423], ["Si", 0.6667, 0.6667, 0.4423], ["Si", 0.8333, 0.0, 0.4423], ["Si", 0.6667, 0.1667, 0.4423], ["Si", 0.8333, 0.5, 0.4423], ["Si", 0.0, 0.8333, 0.4423], ["Si", 0.0, 0.3333, 0.4423], ["C", 1.0, 0.5, 0.4284], ["C", 0.1667, 0.8333, 0.4284], ["C", 0.0, 0.0, 0.4284], ["C", 0.1667, 0.3333, 0.4284], ["C", 0.3333, 0.6667, 0.4284], ["C", 0.3333, 0.1667, 0.4284], ["C", 0.5, 0.5, 0.4284], ["C", 0.6667, 0.8333, 0.4284], ["C", 0.5, 1.0, 0.4284], ["C", 0.6667, 0.3333, 0.4284], ["C", 0.8333, 0.6667, 0.4284], ["C", 0.8333, 0.1667, 0.4284], ["Si", 1.0, 0.5, 0.3862], ["Si", 0.1667, 0.8333, 0.3862], ["Si", 0.0, 0.0, 0.3862], ["Si", 0.1667, 0.3333, 0.3862], ["Si", 0.3333, 0.6667, 0.3862], ["Si", 0.3333, 0.1667, 0.3862], ["Si", 0.5, 0.5, 0.3862], ["Si", 0.6667, 0.8333, 0.3862], ["Si", 0.5, 1.0, 0.3862], ["Si", 0.6667, 0.3333, 0.3862], ["Si", 0.8333, 0.6667, 0.3862], ["Si", 0.8333, 0.1667, 0.3862], ["C", 0.1667, 0.6667, 0.3722], ["C", 0.3333, 0.0, 0.3722], ["C", 0.1667, 0.1667, 0.3722], ["C", 0.3333, 0.5, 0.3722], ["C", 0.5, 0.8333, 0.3722], ["C", 0.5, 0.3333, 0.3722], ["C", 0.6667, 0.6667, 0.3722], ["C", 0.8333, 0.0, 0.3722], ["C", 0.6667, 0.1667, 0.3722], ["C", 0.8333, 0.5, 0.3722], ["C", 0.0, 0.8333, 0.3722], ["C", 0.0, 0.3333, 0.3722], ["H", 0.1667, 0.6667, 0.3483], ["H", 0.3333, 0.0, 0.3483], ["H", 0.1667, 0.1667, 0.3483], ["H", 0.3333, 0.5, 0.3483], ["H", 0.5, 0.8333, 0.3483], ["H", 0.5, 0.3333, 0.3483], ["H", 0.6667, 0.6667, 0.3483], ["H", 0.8333, 0.0, 0.3483], ["H", 0.6667, 0.1667, 0.3483], ["H", 0.8333, 0.5, 0.3483], ["H", 0.0, 0.8333, 0.3483], ["H", 0.0, 0.3333, 0.3483], ["Si", 0.9975, 0.4983, 0.9983], ["Si", 0.1719, 0.834, 0.0008], ["Si", 0.9974, 0.9936, 0.0005], ["Si", 0.1669, 0.3333, 0.9978], ["Si", 0.3334, 0.6648, 0.9986], ["Si", 0.3315, 0.1624, 0.9994], ["Si", 0.4986, 0.4986, 0.0003], ["Si", 0.6684, 0.8281, 0.0022], ["Si", 0.5018, 0.9989, 0.0013], ["Si", 0.6648, 0.3314, 0.001], ["Si", 0.834, 0.6633, 0.0021], ["Si", 0.8325, 0.1637, 0.9985], ["C", 0.1664, 0.664, 0.0131], ["C", 0.3357, 0.0005, 0.0146], ["C", 0.1658, 0.1651, 0.0127], ["C", 0.3324, 0.4984, 0.0134], ["C", 0.5003, 0.8307, 0.0139], ["C", 0.4968, 0.3308, 0.0137], ["C", 0.666, 0.6616, 0.0152], ["C", 0.8333, 0.9988, 0.0141], ["C", 0.6682, 0.1658, 0.014], ["C", 0.8329, 0.4965, 0.0146], ["C", 0.0024, 0.8308, 0.0146], ["C", 0.9998, 0.3319, 0.0121], ["Si", 0.1663, 0.6656, 0.0555], ["Si", 0.3337, 0.0004, 0.0563], ["Si", 0.1667, 0.1668, 0.0554], ["Si", 0.3328, 0.4995, 0.0556], ["Si", 0.4996, 0.8325, 0.056], ["Si", 0.4989, 0.3327, 0.056], ["Si", 0.6661, 0.6652, 0.0567], ["Si", 0.8334, 0.0004, 0.0561], ["Si", 0.6674, 0.1666, 0.056], ["Si", 0.8336, 0.4992, 0.0562], ["Si", 0.0007, 0.8328, 0.0563], ["Si", 0.9999, 0.3331, 0.0551], ["C", 0.1667, 0.5, 0.07], ["C", 0.3333, 0.8333, 0.07], ["C", 0.1667, 1.0, 0.07], ["C", 0.3333, 0.3333, 0.07], ["C", 0.5, 0.6667, 0.07], ["C", 0.5, 0.1667, 0.07], ["C", 0.6667, 0.5, 0.07], ["C", 0.8333, 0.8333, 0.07], ["C", 0.6667, 1.0, 0.07], ["C", 0.8333, 0.3333, 0.07], ["C", 0.0, 0.6667, 0.07], ["C", 0.0, 0.1667, 0.07], ["Si", 0.1667, 0.5, 0.1122], ["Si", 0.3333, 0.8333, 0.1122], ["Si", 0.1667, 1.0, 0.1122], ["Si", 0.3333, 0.3333, 0.1122], ["Si", 0.5, 0.6667, 0.1122], ["Si", 0.5, 0.1667, 0.1122], ["Si", 0.6667, 0.5, 0.1122], ["Si", 0.8333, 0.8333, 0.1122], ["Si", 0.6667, 1.0, 0.1122], ["Si", 0.8333, 0.3333, 0.1122], ["Si", 0.0, 0.6667, 0.1122], ["Si", 0.0, 0.1667, 0.1122], ["C", 0.1667, 0.6667, 0.1263], ["C", 0.3333, 0.0, 0.1263], ["C", 0.1667, 0.1667, 0.1263], ["C", 0.3333, 0.5, 0.1263], ["C", 0.5, 0.8333, 0.1263], ["C", 0.5, 0.3333, 0.1263], ["C", 0.6667, 0.6667, 0.1263], ["C", 0.8333, 0.0, 0.1263], ["C", 0.6667, 0.1667, 0.1263], ["C", 0.8333, 0.5, 0.1263], ["C", 0.0, 0.8333, 0.1263], ["C", 0.0, 0.3333, 0.1263], ["Si", 0.1667, 0.6667, 0.1683], ["Si", 0.3333, 0.0, 0.1683], ["Si", 0.1667, 0.1667, 0.1683], ["Si", 0.3333, 0.5, 0.1683], ["Si", 0.5, 0.8333, 0.1683], ["Si", 0.5, 0.3333, 0.1683], ["Si", 0.6667, 0.6667, 0.1683], ["Si", 0.8333, 0.0, 0.1683], ["Si", 0.6667, 0.1667, 0.1683], ["Si", 0.8333, 0.5, 0.1683], ["Si", 0.0, 0.8333, 0.1683], ["Si", 0.0, 0.3333, 0.1683], ["C", 1.0, 0.5, 0.1822], ["C", 0.1667, 0.8333, 0.1822], ["C", 0.0, 0.0, 0.1822], ["C", 0.1667, 0.3333, 0.1822], ["C", 0.3333, 0.6667, 0.1822], ["C", 0.3333, 0.1667, 0.1822], ["C", 0.5, 0.5, 0.1822], ["C", 0.6667, 0.8333, 0.1822], ["C", 0.5, 1.0, 0.1822], ["C", 0.6667, 0.3333, 0.1822], ["C", 0.8333, 0.6667, 0.1822], ["C", 0.8333, 0.1667, 0.1822], ["Si", 1.0, 0.5, 0.2244], ["Si", 0.1667, 0.8333, 0.2244], ["Si", 0.0, 0.0, 0.2244], ["Si", 0.1667, 0.3333, 0.2244], ["Si", 0.3333, 0.6667, 0.2244], ["Si", 0.3333, 0.1667, 0.2244], ["Si", 0.5, 0.5, 0.2244], ["Si", 0.6667, 0.8333, 0.2244], ["Si", 0.5, 1.0, 0.2244], ["Si", 0.6667, 0.3333, 0.2244], ["Si", 0.8333, 0.6667, 0.2244], ["Si", 0.8333, 0.1667, 0.2244], ["C", 0.1667, 0.6667, 0.2385], ["C", 0.3333, 0.0, 0.2385], ["C", 0.1667, 0.1667, 0.2385], ["C", 0.3333, 0.5, 0.2385], ["C", 0.5, 0.8333, 0.2385], ["C", 0.5, 0.3333, 0.2385], ["C", 0.6667, 0.6667, 0.2385], ["C", 0.8333, 0.0, 0.2385], ["C", 0.6667, 0.1667, 0.2385], ["C", 0.8333, 0.5, 0.2385], ["C", 0.0, 0.8333, 0.2385], ["C", 0.0, 0.3333, 0.2385], ["H", 0.1667, 0.6667, 0.2623], ["H", 0.3333, 0.0, 0.2623], ["H", 0.1667, 0.1667, 0.2623], ["H", 0.3333, 0.5, 0.2623], ["H", 0.5, 0.8333, 0.2623], ["H", 0.5, 0.3333, 0.2623], ["H", 0.6667, 0.6667, 0.2623], ["H", 0.8333, 0.0, 0.2623], ["H", 0.6667, 0.1667, 0.2623], ["H", 0.8333, 0.5, 0.2623], ["H", 0.0, 0.8333, 0.2623], ["H", 0.0, 0.3333, 0.2623], ["O", 0.8209, 0.7401, 0.7029], ["O", 0.4351, 0.9017, 0.9027], ["La", 0.0769, 0.0864, 0.7501], ["La", 0.5202, 0.089, 0.8669], ["O", 0.5048, 0.6493, 0.7007], ["La", 0.445, 0.7331, 0.8678], ["O", 0.4987, 0.5004, 0.9627], ["O", 0.7101, 0.8108, 0.8458], ["O", 0.1875, 0.9512, 0.9067], ["O", 0.6711, 0.4892, 0.9145], ["O", 0.1354, 0.3556, 0.824], ["Sc", 0.2564, 0.4611, 0.7896], ["O", 0.8538, 0.8934, 0.7617], ["O", 0.8337, 0.1712, 0.6475], ["Sc", 0.8909, 0.0694, 0.6784], ["O", 0.8229, 0.1574, 0.9615], ["O", 0.6696, 0.8242, 0.6477], ["O", 0.338, 0.1813, 0.6477], ["O", 0.8359, 0.67, 0.6475], ["O", 0.5152, 0.7462, 0.7595], ["Sc", 0.0027, 0.852, 0.6753], ["La", 0.6375, 0.9434, 0.9323], ["O", 0.8374, 0.2909, 0.8374], ["La", 0.04, 0.5131, 0.8502], ["La", 0.2803, 0.3408, 0.8627], ["O", 0.6392, 0.1964, 0.7047], ["O", 0.5414, 0.4819, 0.8418], ["O", 0.3322, 0.3368, 0.9126], ["La", 0.8517, 0.0697, 0.8509], ["O", 0.04, 0.0396, 0.7017], ["Sc", 0.3315, 0.5196, 0.933], ["O", 0.3323, 0.1557, 0.9618], ["O", 0.4831, 0.4995, 0.6456], ["O", 0.5021, 0.9978, 0.9646], ["O", 0.6616, 0.3258, 0.6462], ["Sc", 0.3173, 0.9615, 0.7283], ["Sc", 0.7042, 0.0969, 0.7323], ["O", 0.7014, 0.9452, 0.7045], ["O", 0.1851, 0.9226, 0.7628], ["O", 0.3366, 0.6607, 0.9622], ["Sc", 0.4971, 0.1836, 0.6732], ["O", 0.6073, 0.0133, 0.8215], ["La", 0.3837, 0.8489, 0.7935], ["La", 0.8041, 0.3291, 0.9279], ["O", 0.939, 0.521, 0.8935], ["O", 0.8494, 0.2158, 0.7656], ["La", 0.3026, 0.3439, 0.6826], ["Sc", 0.3564, 0.994, 0.935], ["La", 0.0133, 0.7109, 0.9312], ["Sc", 0.5249, 0.8417, 0.6735], ["Sc", 0.6901, 0.7733, 0.732], ["O", 0.1761, 0.3386, 0.7496], ["Sc", 0.6517, 0.6098, 0.6732], ["Sc", 0.4976, 0.3325, 0.9362], ["La", 0.7584, 0.6209, 0.87], ["O", 0.2431, 0.5246, 0.8861], ["Sc", 0.3454, 0.6456, 0.7286], ["O", 0.5087, 0.0326, 0.7554], ["La", 0.8561, 0.3756, 0.6795], ["O", 0.1574, 0.5243, 0.704], ["O", 0.0263, 0.5293, 0.6464], ["O", 0.9711, 0.6931, 0.8405], ["O", 0.8538, 0.7863, 0.9081], ["O", 0.3912, 0.6452, 0.8166], ["O", 0.1548, 0.832, 0.6474], ["O", 0.1549, 0.325, 0.6473], ["O", 0.9906, 0.979, 0.9645], ["O", 0.8719, 0.4658, 0.7317], ["La", 0.5926, 0.3559, 0.7409], ["O", 0.9843, 0.5003, 0.9616], ["O", 0.3703, 0.8183, 0.705], ["O", 0.7498, 0.106, 0.8912], ["O", 0.3539, 0.1581, 0.8419], ["O", 0.6743, 0.8117, 0.9661], ["O", 0.8331, 0.6612, 0.9657], ["O", 0.4149, 0.4078, 0.7845], ["O", 0.1758, 0.3392, 0.9609], ["O", 0.6545, 0.3304, 0.9648], ["O", 0.5193, 0.1809, 0.913], ["O", 0.5028, 0.0056, 0.6494], ["La", 0.6198, 0.6787, 0.7998], ["Sc", 0.023, 0.3939, 0.7398], ["O", 0.5638, 0.4128, 0.6931], ["O", 0.3566, 0.1478, 0.7119], ["O", 0.3434, 0.6916, 0.6478], ["Sc", 0.1856, 0.689, 0.6749], ["La", 0.1081, 0.1233, 0.9286], ["La", 0.1392, 0.9273, 0.8563], ["O", 0.6347, 0.3174, 0.7928], ["O", 0.1097, 0.7917, 0.7052], ["O", 0.0704, 0.1123, 0.872], ["O", 0.696, 0.6018, 0.7559], ["La", 0.9521, 0.7018, 0.7466], ["O", 0.5298, 0.6791, 0.9118], ["O", 0.3133, 0.8564, 0.8441], ["O", 0.1928, 0.8477, 0.9643], ["Sc", 0.7292, 0.2045, 0.8002], ["Sc", 0.6869, 0.6661, 0.9377], ["Sc", 0.4789, 0.3193, 0.8139], ["O", 0.9172, 0.226, 0.7083], ["O", 0.9836, 0.9921, 0.6464], ["O", 0.1956, 0.5946, 0.7654]]}, "definitions": "The barrier for holes is the channel's valence edge less the insulator's, and that for electrons is the insulator's conduction edge less the channel's. By our own rule, the glass's valence edge passes over one filled level for every 20 anions, which in oxides usually puts it 0.2 to 0.7 eV under the highest, and with nitrogen can put it further. Its conduction edge passes over up to as many empty levels that are spread over fewer than ten atoms.", "run_times": ["r²SCAN and HSE06 on the channel's crystal (8 atoms): 8 s on 16 vCPUs (Intel Xeon).", "melt, quench and vibrations of the glass with PET-MAD, 6 runs (100 atoms): 2,043 to 2,118 s each on 4 vCPUs (AMD EPYC).", "r²SCAN relaxation of the glass in the DFT code, 6 runs (100 atoms): 109 to 695 s each on 16 vCPUs (AMD EPYC, Intel Xeon).", "levels of the glass in the DFT code, once with HSE06 and twice with dielectric-dependent PBE0, 6 runs (100 atoms): 292 to 590 s each on 16 vCPUs (AMD EPYC, Intel Xeon).", "melt and quench of the insulator on the channel with PET-MAD, 10 runs (270 atoms): 639 to 3,447 s each on 16 vCPUs (AMD EPYC, Intel Xeon).", "r²SCAN relaxation of the stack in the DFT code, 10 runs (366 atoms): 250 to 533 s each on 16 vCPUs (AMD EPYC, Intel Xeon)."]}